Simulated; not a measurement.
{"formula": "K3TcO2(CN)4", "space_group": "P-1", "property": "electronic permittivity and Born charges", "method": {"name": "HSE06 perturbation theory, with the ions held, on the structure from r²SCAN", "program": "dft", "known_error": "In our tests of HSE06 on 19 crystals without moments, the electronic permittivity was typically 2% from the measured one, and at worst 35% too low."}, "notes": ["The indices and the reflectance, at normal incidence, hold well below the gap and above the vibrations, and the polarisability is by Clausius and Mossotti's relation. A single permittivity is a mean over directions, and the single index and the reflectance follow from the mean electronic permittivity. The principal indices are listed lowest first, and the birefringence is their spread.", "Tensors have x along a and y in the plane of a and b, and a Born tensor is that of the atom at its site's listed position, with a row for each direction of the field. An element's sites are numbered in the structure's order.", "The structure's stability wasn't tested in HSE06.", "The remaining notes are on the crystal's structure and ground state.", "The gap in r²SCAN is typically 20 to 30% too narrow, by our tests."], "structure": {"cell": {"a": 6.285, "b": 6.979, "c": 7.447, "alpha": 108.07, "beta": 109.95, "gamma": 104.39}, "sites": [["K", "1a", 0, 0, 0], ["K", "2i", 0.457, 0.6652, 0.3016], ["Tc", "1g", 0, 0.5, 0.5], ["C", "2i", 0.1003, 0.4012, 0.7493], ["C", "2i", 0.3267, 0.7939, 0.672], ["O", "2i", 0.1612, 0.366, 0.391], ["N", "2i", 0.1537, 0.3405, 0.8808], ["N", "2i", 0.4912, 0.0527, 0.2542]], "relaxed_in": "r²SCAN", "starting_structure": "a measured one from the Crystallography Open Database"}, "values": {"electronic_permittivity": 2.42, "refractive_index": 1.55, "principal_refractive_indices": [1.513, 1.558, 1.592], "birefringence": 0.079, "reflectance_below_the_gap": 0.047, "electronic_polarisability_Å3_per_formula_unit": 20.5, "electronic_permittivity_tensor": [[2.43, 0.09, 0.03], [0.09, 2.44, -0.07], [0.03, -0.07, 2.37]], "born_charges_e": [{"site": "K1", "mean": 1.31, "tensor": [[1.23, -0.16, -0.15], [0.1, 1.31, 0.17], [0.01, -0.05, 1.39]]}, {"site": "K2", "mean": 1.18, "tensor": [[1.34, 0.09, 0.02], [-0.05, 1.11, -0.16], [-0.04, 0, 1.09]]}, {"site": "Tc", "mean": 2.44, "tensor": [[3.89, -0.82, -1.1], [-0.6, 1.74, 0.28], [-0.97, 0.32, 1.7]]}, {"site": "C1", "mean": 0.14, "tensor": [[-0.04, 0.05, 0.12], [0.05, 0.26, -0.09], [0.09, -0.13, 0.22]]}, {"site": "C2", "mean": 0.14, "tensor": [[0.08, 0.15, 0.11], [0.15, 0.22, -0.03], [0.13, -0.02, 0.13]]}, {"site": "O", "mean": -1.53, "tensor": [[-2.44, 0.52, 0.63], [0.43, -1.02, -0.17], [0.61, -0.17, -1.14]]}, {"site": "N1", "mean": -0.9, "tensor": [[-0.59, 0.01, -0.05], [0.02, -1.0, 0.42], [-0.07, 0.42, -1.11]]}, {"site": "N2", "mean": -0.9, "tensor": [[-0.9, -0.33, -0.2], [-0.34, -1.09, -0.2], [-0.24, -0.23, -0.72]]}]}, "ground_state": {"method": "r²SCAN", "program": "dft", "energy_above_hull_meV_per_atom": 194, "magnetic_order": "none"}, "run_times": {"this_property": ["HSE06 single point (14 atoms, 3×3×3 k-mesh): 17 s on 16 vCPUs (Intel Xeon).", "HSE06 DFPT permittivity and Born charges with their ground state (14 atoms, 3×3×3 k-mesh, further k-points of its own for the field's response): 1.9 min on 16 vCPUs (Intel Xeon).", "Together these used 34 vCPU-minutes."]}}